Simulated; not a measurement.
{"formula": "Al7BN8", "space_group": "Cm", "property": "spontaneous polarisation and its reversal", "method": {"name": "r²SCAN, by the Berry phase along a path from a relaxed non-polar structure, at 0 K", "program": "The DFT code, with our own scripts for that structure, the path, the branch and the barrier", "known_error": "No measurement tests this route's polarisation, but those of 22 ferroelectric phases were typically 28% from the measured ones in our tests."}, "notes": ["The polarisation by this route is the change from the reference, a non-polar structure halfway to the reversed crystal, on the one branch that the Berry phase follows over 7 points of a path from there to the crystal, which are interpolated and not relaxed. It is the charge that this route carries, and one that moves other atoms, or turns whole molecules, can give another size or the opposite sign.", "A reference has to be non-polar with this model's order of the atoms, which can rule out the usual route, so the disordered alloy's barrier may be far lower. Two orders of one nitride alloy gave us 169 and 404 meV per atom.", "The components add as vectors along the cell's oblique axes, and so aren't projections.", "The reference was relaxed with its symmetry held, and is given with its own axes, origin and order of sites.", "The reference is the top of the path. Another route could be easier.", "The ideal field comes from the path's steepest slope of the energy against the polarisation, with the whole crystal turning over at once. Real crystals switch at far lower fields, by moving the walls between domains, if they don't break down first.", "Of four far references that were found, DFT was given only the one that a learned potential, PET-OMat, chose after relaxing each itself. No value here is the potential's.", "The remaining notes are on the crystal's structure and ground state.", "The gap in r²SCAN is typically 20 to 30% too narrow, by our tests."], "caution": "Some of these results are doubtful; see the notes after them.", "values": {"spontaneous_polarisation_μC_per_cm2": null, "switching_barrier_upper_bound_meV_per_atom": 310, "polar_well_depth_upper_bound_meV_per_atom": null, "ideal_switching_field_upper_bound_MV_per_cm": 156, "polarisation_by_this_route_μC_per_cm2": 67.3, "its_components_along_the_axes_μC_per_cm2": {"a": -66.8, "c": 0.7}, "quanta_between_branches_μC_per_cm2": {"a": 99.7, "c": 73.3}, "shifts_along_the_polarisation_Å": {"Al1": 0.51, "Al2": 0.4, "Al3": 0.62, "Al4": 0.05, "Al5": 0.6, "B": -0.59, "N1": 0.03, "N2": -0.2, "N3": 0.13, "N4": 0.18, "N5": -0.05, "N6": -0.03}, "reference_band_gap_eV": 3.42, "reference_energy_above_the_crystal_meV_per_atom": 310, "reference_structure": {"space_group": "P-1", "cell": {"a": 5.447, "b": 5.548, "c": 6.412, "alpha": 108.75, "beta": 103.9, "gamma": 108}, "sites": [["Al", "1a", 0, 0, 0], ["Al", "2i", 0.1999, 0.9775, 0.4356], ["Al", "2i", 0.2801, 0.5532, 0.5771], ["Al", "2i", 0.2796, 0.5678, 0.0863], ["B", "1d", 0.5, 0, 0], ["N", "2i", 0.0326, 0.7884, 0.5936], ["N", "2i", 0.0509, 0.7599, 0.1074], ["N", "2i", 0.4687, 0.7017, 0.4099], ["N", "2i", 0.4934, 0.74, 0.925]]}}, "structure": {"cell": {"a": 9.765, "b": 6.091, "c": 7.182, "beta": 132.7}, "sites": [["Al", "2a", 0, 0, 0], ["Al", "2a", 0.0951, 0, 0.6771], ["Al", "2a", 0.5158, 0, 0.004], ["Al", "4b", 0.2637, 0.2519, 0.5113], ["Al", "4b", 0.3422, 0.2446, 0.1726], ["B", "2a", 0.5887, 0, 0.6741], ["N", "2a", 0.3235, 0, 0.0039], ["N", "2a", 0.4203, 0, 0.6709], ["N", "2a", 0.7938, 0, 0.9766], ["N", "2a", 0.9055, 0, 0.6749], ["N", "4b", 0.0727, 0.2707, 0.5221], ["N", "4b", 0.1504, 0.2458, 0.1743]], "relaxed_in": "r²SCAN", "starting_structure": "an ordered model of a disordered alloy, made by putting other elements into a structure from the Materials Project or the Crystallography Open Database and relaxing it with the learned potential PET-OMat"}, "ground_state": {"method": "r²SCAN", "program": "dft", "energy_above_hull_meV_per_atom": 136, "magnetic_order": "none"}, "notes_on_the_results": {"notes": ["The polarisation is given as this route's and not as the crystal's, since the route breaks covalent bonds of B and N, and so doesn't show that a field could reverse the crystal.", "The shifts of the crystal's sites run from the reference to the crystal, and are measured from the mean of the N atoms. The largest shift in any direction is 1.08 Å, of Al.", "The path has a gap at every point that was calculated.", "The reference lies so high that it says little of how firmly the crystal is polar, and no depth is given for the polar well.", "The search went on to far references, which take a large shear, or a shift of over 1.2 Å for some atom or 0.56 Å as a root mean square. Their paths' values are printed only for comparison, since a real crystal may well not switch by so long a route.", "A far one, in space group C2/m, lies 451 meV per atom above the crystal. Its unrelaxed path's barrier is 544 meV per atom, and it carries 7.5 μC/cm²."]}, "run_times": {"this_property": ["r²SCAN relaxation, 4 runs (16 atoms): from 4 s (63 k-points, 2 steps) to 10 s (4×4×4 k-mesh, 9 steps) on 16 vCPUs (AMD EPYC), summing to 26 s.", "r²SCAN single point, 2 runs (16 atoms, 245 k-points): 7 s each on 16 vCPUs (AMD EPYC).", "r²SCAN single point with band energies, 2 runs (16 atoms): 5 s (64 k-points, bands at 214 k-points) and 7 s (63 k-points, bands at 116 k-points) on 16 vCPUs (AMD EPYC).", "r²SCAN single point with band energies, 5 runs (16 atoms): from 5 s (63 k-points, bands at 6 k-points) to 8 s (64 k-points, bands at 30 k-points) on 4 vCPUs (AMD EPYC), summing to 34 s.", "r²SCAN single point with Berry-phase polarisation, 6 runs (16 atoms, 5×5×5 k-mesh): 10 to 13 s each on 16 vCPUs, summing to 67 s.", "r²SCAN single point with Berry-phase polarisation, 10 runs (16 atoms, 5×5×5 k-mesh): 13 to 21 s each on 4 vCPUs (AMD EPYC), summing to 3.2 min.", "The learned potential PET-OMat, screening of polarisation-switching paths (16 atoms, 4 paths): 36 s on 4 vCPUs (AMD EPYC).", "Together these used 49 vCPU-minutes."]}}